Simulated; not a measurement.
{"series": "Permittivity and gap: rutile TiO₂ with 1 Ga for Ti and 1 M for Ti in 8 formula units, in the lowest arrangement found, stress-free", "what_changes": "M", "about": "These values are gathered from the members' own records, and the series may have further members that aren't given here. A pair of members is compared in the methods that have both. The methods disagree on it if two put it in opposite orders, each by more than any stated margin, and it's otherwise too close to tell if one is within that margin. Signs are counted likewise. A percentage is null where the mean size is within the margin. Agreement between methods doesn't show that they're right.", "quantities": [{"quantity": "1000 over the mean static permittivity", "methods_and_checks": ["DFT in VASP at 0 K, in small ordered cells, from structures that the learned potential PET-MAD proposed. Each functional has its own relaxations. A ferroelectric cell's permittivity is that of one frozen domain. So a dopant or strain that makes it more polar can lower it here, and yet raise it at room temperature, by bringing the Curie point nearer. No such permittivity has a check against measurements. Of the checks against measurements that bear on such cells, r²SCAN+rVV10 passed 1 and missed 3, as the members' records say. It missed the check of changes with doping and alloying. A doped cell is one arrangement in one shape of cell, either of which can decide the sign of a change. Undoped rutile TiO₂ is much too soft here. Its permittivity in r²SCAN+rVV10 is about 270 along a and 440 along c, against a measured 90 and 167 at room temperature, and 115 and 251 at 4 K (Samara and Peercy). So it probably turns polar too readily with strain or dopants. In PBEsol even the stress-free crystal distorts, by its vibration at (½, ½, ¼), which the real one doesn't."], "members": [{"member": "P", "note": "By formal charges, its ions' shifts give a polarisation in µC/cm² of 16.4 in r²SCAN+rVV10, 16 in PBEsol and 14.9 in the LDA. Its own record lists a doubt.", "r²SCAN+rVV10": 10.9, "PBEsol": 12.0, "LDA": 13.0}, {"member": "Sb", "note": "By formal charges, its ions' shifts give a polarisation in µC/cm² of 6.3 in r²SCAN+rVV10, 7.5 in PBEsol and 6.3 in the LDA. Its own record lists a doubt.", "r²SCAN+rVV10": 7.0, "PBEsol": 4.7, "LDA": 9.1}, {"member": "Ta", "note": "As the cell repeats, its added Ga and Ta atoms form endless rows of sites under 4.7 Å apart. By formal charges, its ions' shifts give a polarisation in µC/cm² of 6 in r²SCAN+rVV10, 6.6 in PBEsol and 5.9 in the LDA. Its own record lists a doubt.", "r²SCAN+rVV10": 7.7, "PBEsol": 6.5, "LDA": 8.3}, {"member": "V", "note": "By formal charges, its ions' shifts give a polarisation in µC/cm² of 13.6 in r²SCAN+rVV10, 13.9 in PBEsol and 13.4 in the LDA. Its own record lists a doubt.", "r²SCAN+rVV10": 16.2, "PBEsol": 15.3, "LDA": 15.1}], "agreement": {"margin": 0.4, "all methods": {"on_each_member's_sign": {"agree": 4, "disagree": 0}, "on_each_pair's_order": {"agree": 5, "disagree": 1}}, "PBEsol against r²SCAN+rVV10": {"on_each_member's_sign": {"agree": 4, "disagree": 0}, "on_each_pair's_order": {"agree": 6, "disagree": 0}, "mean_difference": -0.825, "mean_absolute_difference_as_percent_of_the_mean_size": 13.2, "mean_absolute_difference_in_changes_between_members_as_percent_of_their_mean_size": 34.1}, "LDA against r²SCAN+rVV10": {"on_each_member's_sign": {"agree": 4, "disagree": 0}, "on_each_pair's_order": {"agree": 5, "disagree": 1}, "mean_difference": 0.925, "mean_absolute_difference_as_percent_of_the_mean_size": 14.1, "mean_absolute_difference_in_changes_between_members_as_percent_of_their_mean_size": 36.0}}}, {"quantity": "the permittivity between fields of ±1 MV/cm along the most polarisable axis", "methods_and_checks": ["DFT in VASP at 0 K, in small ordered cells, from structures that the learned potential PET-MAD proposed. Each functional has its own relaxations. Of the checks against measurements that bear on such cells, r²SCAN+rVV10 passed none and missed 1, as the members' records say. A doped cell is one arrangement in one shape of cell, either of which can decide the sign of a change."], "members": [{"member": "P", "note": "The field switches it in PBEsol. Its own record lists a doubt.", "r²SCAN+rVV10": 85.5, "PBEsol": 102.0, "LDA": 82.4}, {"member": "Sb", "note": "Its own record lists a doubt.", "r²SCAN+rVV10": 122.0, "PBEsol": 147.0, "LDA": 101.0}, {"member": "Ta", "note": "As the cell repeats, its added Ga and Ta atoms form endless rows of sites under 4.7 Å apart. The field switches it in r²SCAN+rVV10 and the LDA. Its own record lists a doubt.", "r²SCAN+rVV10": 178.0, "PBEsol": 154.0, "LDA": 161.0}, {"member": "V", "note": "Its own record lists a doubt.", "r²SCAN+rVV10": 67.2, "PBEsol": 74.5, "LDA": 71.2}], "agreement": {"margin": 4.6, "all methods": {"on_each_member's_sign": {"agree": 4, "disagree": 0}, "on_each_pair's_order": {"agree": 6, "disagree": 0}}, "PBEsol against r²SCAN+rVV10": {"on_each_member's_sign": {"agree": 4, "disagree": 0}, "on_each_pair's_order": {"agree": 6, "disagree": 0}, "mean_difference": 6.2, "mean_absolute_difference_as_percent_of_the_mean_size": 16.1, "mean_absolute_difference_in_changes_between_members_as_percent_of_their_mean_size": 42.3}, "LDA against r²SCAN+rVV10": {"on_each_member's_sign": {"agree": 4, "disagree": 0}, "on_each_pair's_order": {"agree": 6, "disagree": 0}, "mean_difference": -9.27, "mean_absolute_difference_as_percent_of_the_mean_size": 10.0, "mean_absolute_difference_in_changes_between_members_as_percent_of_their_mean_size": 24.1}}}, {"quantity": "the gap, in eV", "methods_and_checks": ["DFT in VASP at 0 K, in small ordered cells, from structures that the learned potential PET-MAD proposed. Each functional has its own relaxations, but for the hybrids and any G₀W₀, which are on the r²SCAN+rVV10 structures. Of the checks against measurements that bear on such cells, HSE06 passed 1 and missed none, as the members' records say. A doped cell is one arrangement in one shape of cell, either of which can decide the sign of a change."], "members": [{"member": "P", "note": "Its own record lists a doubt.", "r²SCAN+rVV10": 2.42, "PBEsol": 2.07, "LDA": 2.02, "HSE06": 3.65, "dielectric-dependent hybrid": 3.46}, {"member": "Sb", "note": "Its own record lists a doubt.", "r²SCAN+rVV10": 2.24, "PBEsol": 1.79, "LDA": 1.78, "HSE06": 3.45, "dielectric-dependent hybrid": 3.22}, {"member": "Ta", "note": "As the cell repeats, its added Ga and Ta atoms form endless rows of sites under 4.7 Å apart. Its own record lists a doubt.", "r²SCAN+rVV10": 2.37, "PBEsol": 2.0, "LDA": 1.95, "HSE06": 3.6, "dielectric-dependent hybrid": 3.34}, {"member": "V", "note": "Its own record lists a doubt.", "r²SCAN+rVV10": 2.0, "PBEsol": 1.75, "LDA": 1.66, "HSE06": 3.12, "dielectric-dependent hybrid": 2.93}], "agreement": {"margin": 0.02, "all methods": {"on_each_member's_sign": {"agree": 4, "disagree": 0}, "on_each_pair's_order": {"agree": 6, "disagree": 0}}, "PBEsol against r²SCAN+rVV10": {"on_each_member's_sign": {"agree": 4, "disagree": 0}, "on_each_pair's_order": {"agree": 6, "disagree": 0}, "mean_difference": -0.355, "mean_absolute_difference_as_percent_of_the_mean_size": 15.7, "mean_absolute_difference_in_changes_between_members_as_percent_of_their_mean_size": 44.6}, "LDA against r²SCAN+rVV10": {"on_each_member's_sign": {"agree": 4, "disagree": 0}, "on_each_pair's_order": {"agree": 6, "disagree": 0}, "mean_difference": -0.405, "mean_absolute_difference_as_percent_of_the_mean_size": 17.9, "mean_absolute_difference_in_changes_between_members_as_percent_of_their_mean_size": 27.3}, "HSE06 against r²SCAN+rVV10": {"on_each_member's_sign": {"agree": 4, "disagree": 0}, "on_each_pair's_order": {"agree": 6, "disagree": 0}, "mean_difference": 1.2, "mean_absolute_difference_as_percent_of_the_mean_size": 53.0, "mean_absolute_difference_in_changes_between_members_as_percent_of_their_mean_size": 25.2}, "dielectric-dependent hybrid against r²SCAN+rVV10": {"on_each_member's_sign": {"agree": 4, "disagree": 0}, "on_each_pair's_order": {"agree": 6, "disagree": 0}, "mean_difference": 0.98, "mean_absolute_difference_as_percent_of_the_mean_size": 43.4, "mean_absolute_difference_in_changes_between_members_as_percent_of_their_mean_size": 24.5}}}]}